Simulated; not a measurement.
{"formula": "CdSiAsP", "space_group": "I2_12_12_1", "property": "point defect", "of": {"defect": "C on P's site"}, "method": {"name": "r²SCAN supercell at one k-point, searched from several starting structures in PBEsol, corrected for its size, and set against HSE06's band edges", "program": "VASP 6.6.1, with our DFT code for the band edges and the permittivity, and pydefect 0.10.1 for the correction", "known_error": "Twenty-four acceptors' levels were 0.26 eV from measured ones on average, and mostly too deep; formation energies were 0.5 eV off for Schottky and Frenkel pairs, nearly all in halides, and a like calculation of neutral oxygen vacancies was 0.8 eV off."}, "notes": ["Charges from +1 to −1 were calculated, in a supercell of 48 atoms whose images lie 10.7 Å apart. There, at one mean-value k-point, away from Γ, VASP relaxed eight defect structures with PBEsol, and then, with r²SCAN, the best at each charge that the defect held. A relaxation stops, often at its first step in the second functional, once it is predicted to gain under 4 meV more in the first or 8 meV in the second, and that gain is counted. One that runs out of steps may have up to 50 meV left. The size correction (after Kumagai and Oba) uses a static permittivity of 12.6 to 13.2 by axis.", "Only the nearest neighbours are listed, so longer bonds may be left out.", "The remaining notes are on the crystal's structure and ground state.", "The gap in r²SCAN is typically 20 to 30% too narrow, by our tests."], "structure": {"cell": {"a": 5.766, "b": 5.846, "c": 10.705}, "sites": [["Cd", "4c", 0, 0.25, 0.1173], ["Si", "4c", 0, 0.25, 0.6208], ["As", "4a", 0.2884, 0, 0.25], ["P", "4b", 0.25, 0.5485, 0]], "relaxed_in": "r²SCAN", "starting_structure": "a calculated one, made by putting other elements into a structure from the Materials Project or the Crystallography Open Database and relaxing it with the learned potential PET-OMat"}, "values": {"host_band_gap_eV": 1.85, "stable_charges": [0, -1], "transition_levels": [{"charges": "0/-1", "above_valence_band_eV": 0.03, "below_conduction_band_eV": 1.82, "kind": "shallow acceptor"}], "formation_energy_with_fermi_level_at_valence_band_top_eV": {"+1": 3.1, "0": 2.93, "-1": 2.95}, "formation_energy_with_fermi_level_in_mid_gap_eV": 2.03, "growth_for_these_energies": {"favours_the_defect": "most", "chemical_potentials_from_elements_at_0_K_eV": {"C": -0.23, "P": -0.28}, "in_equilibrium_with": ["the phases into which the crystal would decompose, in its place", "solid Cd₃As₂ from the Materials Project", "solid CdAs₂ from the Materials Project", "solid SiC from the Materials Project"]}}, "ground_state": {"method": "r²SCAN", "program": "our DFT code", "energy_above_hull_meV_per_atom": 6, "magnetic_order": "none"}, "notes_on_the_results": {"notes": ["Aligned by the mean electrostatic potential, HSE06's valence-band top lies 0.25 eV below r²SCAN's, and its conduction-band bottom 0.10 eV above r²SCAN's, whose gap is 1.49 eV with the supercell's settings. Unless it is said below, a deep level stays put while those edges move, so its depth changes by that edge's shift.", "The level (0/−1) is shallow: no deeper state of its hole was found by a search that began in PBEsol, and a hydrogen-like model with a calculated band mass of 0.33 free-electron masses binds it by roughly 0.027 eV. No positive state was found to be stable in the gap (though the crossing (+1/−1) lies only 0.07 eV inside the valence band).", "At a charge of −1, it has 2 Si at 1.85 Å and 2 Cd at 2.33 Å, where P had 2 Si at 2.27 Å and 2 Cd at 2.59 Å.", "At a charge of +1 it or the atoms near it can rearrange, but the best such structure that was found misses being stable by 0.17 eV where it comes nearest: it has 2 Si at 1.89 to 1.93 Å, 1 P at 1.94 Å and 1 Cd at 2.35 Å, where P had 2 Si at 2.27 Å and 2 Cd at 2.59 Å (of which 1 Cd is now 3.98 Å away), and lies 1.0 Å off the site, and one P atom has moved 1.0 Å towards the defect's site.", "These energies put the crystal 6 meV per atom above its competing phases of other formulas, which is within the functional's error, so it is taken as level with them, which narrows the chemical potentials' range or fixes them."]}, "run_times": {"this_property": ["Our DFT code, r²SCAN single point (8 atoms, 72 k-points): 8 s on 4 vCPUs (AMD EPYC).", "Our DFT code, HSE06 single point with band energies (8 atoms, 75 k-points, bands at 5 k-points): 75 s on 16 vCPUs (AMD EPYC).", "Our DFT code, r²SCAN single point with band energies (8 atoms, 5×5×5 k-mesh, bands at 4 k-points): 13 s on 4 vCPUs (AMD EPYC).", "Our DFT code, r²SCAN DFPT Γ-point phonons, permittivity and Born charges with their ground state (8 atoms, 128 k-points, further k-points of its own for the field's response): 43 s on 16 vCPUs (AMD EPYC).", "pydefect, finite-size charge corrections, 7 runs: 2 to 3 s each on 4 vCPUs, summing to 16 s.", "Its runs, timed or not, include those on the perfect crystal, and any on an element, but not those behind its hull of competing phases."]}}